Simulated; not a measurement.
{"formula": "C13H11NO3S", "space_group": "P-1", "property": "relaxed structure and formation energy", "method": {"name": "r²SCAN+rVV10", "program": "dft", "known_error": "On molecular and organic crystals with hydrogen in our tests, none with a Hubbard U, it put 14 formation energies 0.1 eV per atom below their measured enthalpies, and made volumes 5% too small, on average. Its competing phases and elements may have used any of our builds. Put on one zero, their energies agreed within 0.13 meV per atom in nine of ten, but about one magnetic run in fifty ended in another state."}, "notes": ["The hull is built from a list of measured and predicted phases of these elements, in the same method. Most of those were relaxed by a learned potential and then loosely by DFT, which in a few left the potential's cell as it was.", "The formation energy leaves out zero-point energy, which matters with so much hydrogen, and in our tests those of compounds rich in N–H bonds lay 0.06 to 0.19 eV per atom below their measured enthalpies.", "The cohesive energy is relative to free atoms, and not to free molecules.", "An organic compound can lie far above the hull and still keep, since its bonds change only over high barriers.", "The groups are judged by their atoms' distances, and leave out bonds to metals.", "A label such as C1 counts that element's sites, in the structure's order.", "The formation energy is relative to graphite, H₂ molecules, O₂ molecules, N₂ molecules and orthorhombic S₈.", "Our list of phases has no other structure of this formula, so none was compared.", "In a crystal of molecules, the gap in r²SCAN+rVV10 was typically 35 to 45% narrower than by G₀W₀ in our tests."], "values": {"formation_energy_eV_per_atom": -0.188, "energy_above_hull_meV_per_atom": 227, "cohesive_energy_eV_per_atom": 5.1, "band_gap_eV": 3.77, "gap_is_direct": false, "least_direct_gap_eV": 3.81, "density_g_per_cm3": 1.56, "volume_Å3_per_atom": 9.61, "magnetic_order": "none", "covalent_groups_of_non_metals_per_formula_unit": {"C13H11NO3S": 1}, "dimensions_of_bonding": 0, "is_polar": false, "nearest_neighbours_Å": {"H–N": 1.02, "C–H": 1.08, "C–O": 1.22, "C–C": 1.39, "O–S": 1.43}, "neighbours": {"C1, C2, C3, C5, C6, C7, C8, C9, C10 and C11": "1 H at 1.08 to 1.09 Å and 2 C at 1.39 to 1.40 Å (C–C–C 118 to 121°)", "C4": "2 C at 1.39 Å (122° apart) and 1 S at 1.76 Å", "C12": "3 C (2 at 1.40 and 1 at 1.49 Å)", "C13": "1 O at 1.22 Å, 1 N at 1.38 Å and 1 C at 1.49 Å", "H1, H2, H3, H4, H6, H7, H8, H9, H10 and H11": "1 C at 1.08 to 1.09 Å", "H5": "1 N at 1.02 Å, facing 1 O at 1.92 Å (N–H···O 169°)", "O1 and O3": "1 S at 1.43 to 1.44 Å", "O2": "1 C at 1.22 Å", "N": "1 H at 1.02 Å, 1 C at 1.38 Å and 1 S at 1.66 Å (C–N–S 122°)", "S": "2 O at 1.43 and 1.44 Å (119° apart), 1 N at 1.66 Å and 1 C at 1.76 Å"}, "lowest_mixture_of_other_formulas": [{"formula": "C", "share_of_atoms": 0.44}, {"formula": "H2O", "space_group": "R-3", "share_of_atoms": 0.31, "formation_energy_eV_per_atom": -1.067, "structure_is_from": "the Materials Project"}, {"formula": "(NH4)2S", "space_group": "Fm-3m", "share_of_atoms": 0.142, "formation_energy_eV_per_atom": -0.377, "structure_is_from": "OQMD"}, {"formula": "(NH4)2S5", "space_group": "P2_1/c", "share_of_atoms": 0.065, "formation_energy_eV_per_atom": -0.3, "structure_is_from": "the Materials Project"}, {"formula": "CH4", "space_group": "I-43m", "share_of_atoms": 0.043, "formation_energy_eV_per_atom": -0.258, "structure_is_from": "the Materials Project"}], "energy_above_that_mixture_meV_per_atom": 227}, "structure": {"cell": {"a": 5.617, "b": 10.08, "c": 10.085, "alpha": 90.1, "beta": 97.04, "gamma": 100.35}, "sites": [["C", "2i", 0.0045, 0.068, 0.2665], ["C", "2i", 0.071, 0.8441, 0.3245], ["C", "2i", 0.1393, 0.9652, 0.2618], ["C", "2i", 0.1377, 0.1725, 0.6115], ["C", "2i", 0.1743, 0.3072, 0.9905], ["C", "2i", 0.2031, 0.9505, 0.6682], ["C", "2i", 0.2373, 0.4122, 0.0844], ["C", "2i", 0.2767, 0.0721, 0.6078], ["C", "2i", 0.3319, 0.2167, 0.9804], ["C", "2i", 0.3862, 0.6637, 0.8407], ["C", "2i", 0.4496, 0.7687, 0.935], ["C", "2i", 0.4572, 0.428, 0.169], ["C", "2i", 0.4881, 0.4528, 0.7382], ["H", "2i", 0.0037, 0.2965, 0.9245], ["H", "2i", 0.0642, 0.1634, 0.2204], ["H", "2i", 0.1191, 0.4846, 0.094], ["H", "2i", 0.1782, 0.7648, 0.324], ["H", "2i", 0.197, 0.5215, 0.621], ["H", "2i", 0.2139, 0.6535, 0.7766], ["H", "2i", 0.3004, 0.9801, 0.2105], ["H", "2i", 0.3058, 0.8698, 0.6624], ["H", "2i", 0.2853, 0.1356, 0.9058], ["H", "2i", 0.3264, 0.8389, 0.9433], ["H", "2i", 0.4379, 0.0896, 0.5569], ["O", "2i", 0.0103, 0.3542, 0.4448], ["O", "2i", 0.3888, 0.6358, 0.2533], ["O", "2i", 0.4329, 0.3104, 0.4624], ["N", "2i", 0.2856, 0.4429, 0.6433], ["S", "2i", 0.2219, 0.3217, 0.5253]], "relaxed_in": "r²SCAN+rVV10", "before_relaxation": {"source": "a measured one from the Crystallography Open Database", "space_group": "P-1", "cell": {"a": 5.84, "b": 10.178, "c": 10.405, "alpha": 90.19, "beta": 99.07, "gamma": 99.62}, "sites": [["C", "2i", 0.0004, 0.0503, 0.2686], ["C", "2i", 0.0584, 0.8304, 0.3311], ["C", "2i", 0.1248, 0.9472, 0.2688], ["C", "2i", 0.1393, 0.1802, 0.6092], ["C", "2i", 0.1902, 0.3115, 0.9997], ["C", "2i", 0.1942, 0.962, 0.6711], ["C", "2i", 0.2475, 0.4135, 0.0908], ["C", "2i", 0.2656, 0.0771, 0.6099], ["C", "2i", 0.343, 0.2248, 0.9897], ["C", "2i", 0.3863, 0.6571, 0.8351], ["C", "2i", 0.4461, 0.7592, 0.9273], ["C", "2i", 0.461, 0.4316, 0.1753], ["C", "2i", 0.4886, 0.452, 0.733], ["H", "2i", 0.0467, 0.3009, 0.9441], ["H", "2i", 0.0482, 0.1288, 0.2274], ["H", "2i", 0.1423, 0.4717, 0.0965], ["H", "2i", 0.1442, 0.7611, 0.3329], ["H", "2i", 0.238, 0.509, 0.618], ["H", "2i", 0.2429, 0.6474, 0.7795], ["H", "2i", 0.2553, 0.9559, 0.2266], ["H", "2i", 0.2781, 0.8919, 0.6717], ["H", "2i", 0.3042, 0.1557, 0.9273], ["H", "2i", 0.3424, 0.8182, 0.9336], ["H", "2i", 0.3979, 0.0857, 0.5693], ["O", "2i", 0.0201, 0.3576, 0.4432], ["O", "2i", 0.3967, 0.6374, 0.2564], ["O", "2i", 0.4214, 0.306, 0.4651], ["N", "2i", 0.2955, 0.4449, 0.6358], ["S", "2i", 0.2234, 0.3239, 0.5235]]}}, "measured": ["Measured at 299 K: a = 5.840 Å, b = 10.178 Å, c = 10.405 Å, α = 90.19°, β = 99.07° and γ = 99.62° (Gowda et al., Acta Crystallographica E, 2009; COD 2223575). The relaxed volume is 7.4% smaller. In the measured cell, the relaxed fractional coordinates put every atom but H within 0.21 Å of its measured place, and every H within 0.39 Å. A measured place of H is often rough, above all where it was found with X-rays, which hardly see H and put it too near the atom that it is bonded to."], "notes_on_the_results": {"notes": ["DFT reaches this structure both by itself and after a learned potential has taken the relaxation's first steps. No distortion of lower symmetry was looked for, except any that an order of spins or orbitals brings, so the crystal may be unstable against one.", "Its volume ends 7% smaller than in the measured structure from which it began. The calculation leaves out thermal and zero-point expansion.", "The strongest bonds, judged by their lengths, form separate C₁₃H₁₁O₃NS groups, and the shortest contact between those is H–O at 1.92 Å. Between atoms other than H it is O–N at 2.93 Å.", "No moments survive from a start with parallel spins.", "The band gap is indirect, from the zone-boundary point k = (0.5, −0.5, 0) to the zone-boundary point k = (−0.5, 0.5, 0.5). The least direct gap lies at a point near k = (0.49, −0.45, 0.11). Here k is in the reciprocal axes of the conventional cell."]}, "run_times": {"relaxation_and_ground_state": ["The learned potential PET-MAD, first guess at the structure, which DFT may not use (58 atoms): 28 s on 4 vCPUs (Intel Xeon).", "r²SCAN+rVV10 single point, 2 runs (58 atoms, 16 k-points, spin-polarised): 16 s each on 16 vCPUs (AMD EPYC).", "r²SCAN+rVV10 relaxation, 5 runs (58 atoms): from 12 s (20 k-points, 2 steps) to 30 s (16 k-points, 13 steps) on 16 vCPUs (AMD EPYC), summing to 1.8 min.", "r²SCAN+rVV10 single point with band energies, 3 runs (58 atoms, 20 k-points): from 9 s (bands at 15 k-points) to 32 s (bands at 75 k-points) on 16 vCPUs (AMD EPYC), summing to 55 s.", "Together these used 54 vCPU-minutes."]}}